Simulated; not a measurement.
{"property": "migration barrier of a dopant or an impurity", "host": "YF3", "host_structure": "orthorhombic", "guest": "Ga", "defect": "interstitial Ga", "charge": 1, "unpaired_electrons": 0, "choice_of_charge": "A rough first look in r²SCAN tried the charges +3 and +1. This one was taken as the lowest of those over part of the gap. It needn't be the stable one at a given Fermi level.", "definition": "The highest point of the lowest path that was found on which the guest can travel without end in at least one direction, counted from the defect's lowest form (a form is a relaxed local minimum), at a fixed charge and spin. As for diffusion in equilibrium, the path needn't pass through that form, though a guest that starts there has to get out of it first. The guest may take a host atom's site while that atom stays beside it (within 3.3 Å for the lowest form, unless the path has a lower one, and about 4.6 Å on the way, or 0.3 Å more in the larger cell). It leaves out the energy to form the defect, and any trapping at others.", "method": "Plane-wave PAW DFT in our DFT code, on the host's r²SCAN lattice, with the supercell fixed and all atoms free. Forms were relaxed from many starts and joined by climbing-image elastic bands, in r²SCAN at 420 eV, in 64 sites with one mean-value k-point. The search then went on from its low forms and hops in 256 sites with the Γ point. In all it took 102 relaxations and 61 bands in r²SCAN. r²SCAN's barrier is from single points on the deciding structures, at 520 eV with one mean-value k-point. HSE06's adds to each of those the change from r²SCAN to HSE06 in the 64-site cell, where both relaxed the forms and the bands. HSE06 had no search of its own. The barrier has no spin polarisation. Single points at 420 eV, with the searches' k-points, then tested the lowest form and the highest saddle against r²SCAN's triplet and, if that lay under 2.5 eV above, against a start with opposite spins. Warnings about magnetism can come from those. A charged cell has a uniform background, and no correction, which would nearly cancel in a barrier. There is no zero-point, thermal, spin–orbit or added dispersion term.", "known_errors": "Against measured barriers of interstitials, r²SCAN missed 13 in covalent semiconductors, mostly silicon, by 0.11 eV on average (at worst 0.75 too low); 5 of H, Li and He in TiO₂, SnO₂ and In₂O₃ by 0.42 eV on average (at worst 1.15 too low); and 10 loosely measured ones, most in nitrides, by 0.43 eV on average (at worst 1.15 too low). HSE06 did about as well. None was of a halogen or in HfO₂, ZrO₂ or Al₂O₃, and a measured barrier can include trapping or be along a harder direction. The search can miss a lower form or path. A second one, with other random starts and twice the effort, moved 3 of 97 barriers by over 0.1 eV. VASP, on the same structures, came within 0.02 eV of 18 r²SCAN barriers of closed-shell defects in hosts with a gap, on average, and 0.11 at worst.", "migration_barrier_eV": {"r2SCAN": 0.64, "HSE06": 0.6}, "r2SCAN_barrier_is_for_travel": "along [0 1 0]", "directions": {"about": "These are r²SCAN's as relaxed, and those by extent count from form A. Directions and planes are in the conventional cell, and stand for their equivalents, which together may span more dimensions than one path does. All but the lowest had a lighter search, and so are upper bounds.", "r2SCAN_barriers_by_extent_of_travel_eV": {"along [0 1 0]": 0.64, "in all three dimensions": 1.26}}, "path": {"about": "Structures and energies here are r²SCAN's as relaxed, before the final single points, and energies count from form A. A letter stands for all of a form's copies by symmetry, and a hop may be taken either way. Up to five of the lowest forms are listed, with those on the path. Other atoms than those named may lie well off their sites.", "forms": {"A": {"r2SCAN_energy_eV": 0.0, "is": "Ga between the sites. Nearest to the guest are 5 F at 2.08 to 2.32 Å."}, "B": {"r2SCAN_energy_eV": 0.37, "is": "Ga between the sites, with a displaced Y atom 2.6 Å from it. Nearest to the guest are 4 F at 1.99 to 2.25 Å."}, "C": {"r2SCAN_energy_eV": 1.01, "is": "Ga between the sites, with a displaced F atom 1.9 Å from it. Nearest to the guest are 1 F at 1.85 Å and 3 F at 2.06 to 2.25 Å."}, "D": {"r2SCAN_energy_eV": 2.05, "is": "Ga 0.7 Å from a site of Y, with a displaced Y atom 2.6 Å from it. Nearest to the guest are 3 F at 1.93 to 1.96 Å."}}, "hops": [{"hop": 1, "between": ["A", "A"], "largest_moves": "Ga by 2.5 Å", "r2SCAN_energies_along_it_eV": [0.0, 0.14, 0.53, 0.64, 0.54, 0.3, 0.09, 0.0], "is_the_highest": true}, {"hop": 2, "between": ["A", "A"], "largest_moves": "Ga by 1.3 Å", "r2SCAN_energies_along_it_eV": [0.0, 0.16, 0.55, 0.16, 0.0]}], "a_sequence_of_hops_that_repeats": [1, 2], "at_the_highest_saddle": "Nearest to the guest are 1 F at 1.83 Å and 2 F at 2.17 Å."}, "r2SCAN_as_relaxed_by_sites_in_the_supercell_eV": {"64": 0.65, "256": 0.64, "64, for the larger cell's form and saddle": 0.65}, "structures": {"about": "The cells are the host's r²SCAN ones. The atoms are those within 4.5 Å of the guest, in Å from it, as r²SCAN relaxed them. The saddle needn't lie beside the lowest form.", "space_group": "Pnma (62)", "conventional_cell_ang": [[6.374, 0.0, 0.0], [0.0, 6.862, 0.0], [0.0, 0.0, 4.377]], "supercell_ang": [[12.748, 0.0, -8.754], [-12.748, 0.0, -8.754], [0.0, 13.723, 8.754]], "lowest_form": ["Ga 0.00 0.00 0.00", "F 0.61 0.76 -1.83", "F -0.95 -1.41 -1.22", "F -0.13 2.09 0.15", "F 2.14 0.25 0.32", "F -1.80 0.18 1.46", "F 0.65 0.86 2.47", "F -2.40 0.87 -0.89", "Y 0.77 -1.44 2.17", "F 1.79 -2.46 0.31", "Y -2.79 -1.34 0.06", "F -1.27 -2.47 1.41", "Y 2.16 2.29 -0.64", "Y 0.42 -1.36 -3.00", "Y -1.24 2.20 2.27", "Y -1.27 2.19 -2.38", "F -1.39 0.06 -3.21", "F 2.60 -1.25 -2.13", "F 2.92 -1.27 2.30", "Y 3.72 -1.25 -0.11", "F 0.65 3.38 -1.97", "F 0.69 -3.39 -1.98", "F 3.02 2.30 1.49", "F -0.58 -1.25 3.84", "F 4.02 0.95 -0.91", "F 0.70 3.44 2.40", "F -2.46 3.42 -0.85", "F -2.51 -3.46 -0.80", "F 0.74 -3.60 2.39", "F -3.44 2.24 1.55", "F -3.69 -1.28 -2.08", "F -1.45 -2.66 -3.23"], "highest_saddle": ["Ga 0.00 0.00 0.00", "F 1.01 0.00 -1.52", "F 1.47 -1.30 0.91", "F 1.47 1.30 0.91", "Y -1.35 0.00 2.21", "F -2.23 1.32 0.20", "F -2.23 -1.32 0.20", "Y 2.91 0.00 -0.29", "F -0.78 1.97 -2.13", "F -0.78 -1.97 -2.13", "F -0.79 2.16 2.14", "F -0.79 -2.16 2.14", "Y -0.56 0.00 -3.29", "F 0.08 3.37 -0.21", "F 0.08 -3.37 -0.21", "F 2.50 2.14 -1.21", "F 2.50 -2.14 -1.21", "F 0.39 0.00 3.52", "F -2.75 0.00 -2.42", "Y -3.92 0.00 -0.43", "F 1.29 1.35 -3.51", "F 1.29 -1.35 -3.51", "Y 1.09 3.42 1.83", "Y 1.09 -3.42 1.83", "F -3.44 0.00 2.10", "Y -2.15 3.39 -0.85", "Y -2.15 -3.40 -0.85", "F 3.67 0.00 1.98", "F 3.60 0.00 -2.40", "Y 1.08 3.41 -2.53", "Y 1.08 -3.41 -2.53"]}, "warnings_in_any_run_including_those_set_aside": {"cutoff_below_recommended": "The cutoff of 420 eV is below the recommended 500 eV.", "changed_orbitals": "An atom's p, d or f electrons moved to other orbitals or atoms between two SCF runs.", "neb_end_point": "The last end point is at least 0.392 eV higher than another geometry on the same side of the energy maximum, so the barrier from this end point is underestimated."}, "run_times": ["a first look at one charge, with several r²SCAN relaxations side by side, in our DFT code (65 atoms): 101 s on 16 vCPUs (AMD EPYC).", "a stretch of the search, which is many r²SCAN relaxations and elastic bands, in our DFT code, 2 runs (65 to 257 atoms): 1,983 to 3,029 s each on 16 vCPUs (AMD EPYC).", "r²SCAN single point, in our DFT code, 2 runs (65 atoms): 13 to 15 s each on 16 vCPUs (AMD EPYC).", "r²SCAN single point, at the higher cutoff and on the finer mesh, in our DFT code, 3 runs (257 atoms): 82 to 91 s each on 16 vCPUs (AMD EPYC).", "relaxations in r²SCAN and then in HSE06, in our DFT code (65 atoms): 53 s on 16 vCPUs (AMD EPYC).", "elastic bands in r²SCAN and then in HSE06, with their ends' relaxations, in our DFT code, 2 runs (65 atoms): 253 to 336 s each on 16 vCPUs (AMD EPYC, Intel Xeon).", "HSE06 single point, in our DFT code (65 atoms): 33 s on 16 vCPUs (AMD EPYC).", "r²SCAN single points that test a closed shell against spin-polarised states, in our DFT code, 3 runs (65 to 257 atoms): 37 to 184 s each on 16 vCPUs (AMD EPYC)."]}